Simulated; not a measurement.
{"formula": "NbCrSi", "space_group": "P-62m", "property": "electron–phonon coupling and superconductivity", "method": {"name": "An attempt at harmonic phonons and their coupling to the electrons by linear response in r²SCAN, without spin–orbit coupling, and then at the isotropic Eliashberg equations, with an assumed μ* of 0.13, the conventional value (arXiv:cond-mat/9604124), which we take at the phonons' root mean square energy", "program": "dft", "known_error": "In our tests on 39 superconductors it gave 0.3 to 5.5 times the measured transition temperature, and typically 1.3 times, on 20 its λ was typically 1.5 times the value inferred from experiment, and a few metals that hardly superconduct, or don't, got transitions of up to 12 K."}, "notes": ["The remaining notes are on the crystal's structure and ground state.", "r²SCAN puts the magnetic metals Cr, Fe and Co too low in energy beside many of their compounds, so one that has been made can seem unstable, most of all where that element is among its competing phases.", "r²SCAN can give a metal moments that are too large, or that the real one lacks, and can choose the wrong order."], "caution": "Some of these results are doubtful; see the notes after them.", "structure": {"cell": {"a": 6.467, "c": 3.647}, "sites": [["Nb", "3f", 0.4158, 0, 0], ["Cr", "3g", 0.7553, 0, 0.5], ["Si", "1a", 0, 0, 0], ["Si", "2d", "1/3", "2/3", 0.5]], "relaxed_in": "r²SCAN", "starting_structure": "a calculated one from the Materials Project"}, "values": {"electron_phonon_coupling_lambda": null, "superconducting_temperature_K": null}, "ground_state": {"method": "r²SCAN", "program": "dft", "energy_above_hull_meV_per_atom": 29, "magnetic_order": "ferromagnetic"}, "notes_on_the_results": {"notes": ["No value is given. The ground state has moments, which a run in PBEsol didn't keep, and this calculation is of the crystal without them.", "The run's numbers follow all the same. They may be far off.", "The DFT code relaxed the crystal again in r²SCAN, where its volume is 5.4% smaller and its cell's proportions change by 13%. Linear response gave its harmonic phonons and their coupling to the electrons, on a mesh that stands for a supercell 13 Å wide. The electrons' smearing of 0.4 eV, with which the phonons were calculated, can hide a weak charge-density wave. For the sums over the Fermi surface, the phonons and their coupling were interpolated onto a much denser mesh.", "Coupling: λ = 0.20, with 0.51 states per eV per atom at r²SCAN's Fermi level. The phonons that couple have a logarithmic mean of 23.9 meV and a root mean square of 28.4 meV, so λ⟨ω²⟩ = 159 meV². That product goes inversely as the mass of the atoms that move, so it weighs light atoms most, and compares the strength of scattering only between crystals of like masses. The highest phonon is 60.2 meV.", "Phonons under 24.0 meV give half of λ. By wavevector, the 26% of the zone that couples most strongly gives half. The three lowest of the 27 branches give 24%. By the atoms that move, Nb gives 0.10, Cr gives 0.07 and Si gives 0.03.", "Transition: the isotropic Eliashberg equations give none down to 0.1 K with an assumed repulsion of μ* = 0.13, or even 0.10.", "The coupling makes the electrons 1 + λ = 1.20 times as heavy, and with that their heat capacity over the temperature is γ = 4.30 mJ/(mol K²) per formula unit. The bands alone give a plasma energy of E = 2.0 eV and a Fermi speed of v = 0.20 × 10⁶ m/s, in the mean over directions. With no isotropic transition, no gap, penetration depth or coherence length is given.", "With an eighth of the points on the mesh for the Fermi surface, λ comes out 5% higher. The density of states on the mesh for the Fermi surface is 6% below the converged one, so λ is probably about as much too low. The figure that is given for the states at the Fermi level is the converged one, and not the mesh's. The phonons' own mesh wasn't refined.", "The remaining notes are on the crystal's structure and ground state.", "The crystal lies 29 meV per atom above another structure of this formula, one from our own calculations in space group Pnma."]}, "run_times": {"this_property": ["r²SCAN single point, 2 runs (9 atoms): 6 s (112 k-points) and 19 s (960 k-points) on 4 vCPUs (AMD EPYC).", "r²SCAN relaxation, 2 runs (9 atoms): 15 s (396 k-points, 3 steps) and 26 s (360 k-points, 8 steps) on 4 vCPUs (AMD EPYC).", "r²SCAN DFPT electron–phonon coupling with its ground state, Boltzmann resistivity and Eliashberg equations (9 atoms, 432 k-points, 16-point q-mesh, 5,488-point fine k- and q-mesh): 11 min on 60 vCPUs (Intel Xeon).", "Together these used 11 vCPU-hours."]}}